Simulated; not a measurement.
{"formula": "KCl2", "space_group": "C2/m", "property": "effective masses", "method": {"name": "r²SCAN+rVV10 without spin–orbit coupling or phonons, as the bare bands' conductivity masses, averaged over each edge's carriers at 300 K", "program": "The DFT code and BoltzTraP2 26.3.1", "known_error": "In our tests against HSE06 with spin–orbit coupling, r²SCAN's mean masses were 8% off for the electrons of 12 semiconductors and 13% off for the holes of nine, which were mostly too light."}, "notes": ["A carrier's mass is the harmonic mean over directions.", "The distance to the next band is the least at one k-point, among the states within 0.1 eV of the edge.", "Values are capped at 50 mₑ. A heavier mass is only rough, and the interpolation's noise can make it far too light.", "Coordinates of k are in the reciprocal axes of the conventional cell.", "The remaining notes are on the crystal's structure and ground state.", "The gap of a halide in r²SCAN+rVV10 is typically 25 to 35% too narrow, by our tests."], "values": {"electron_mass_mₑ": 2.2, "electron_masses_by_direction_mₑ": {"at 9° from [10−1]": 0.81, "along b": 11, "at 22° from the normal to the ab plane": "over 50"}, "electron_density_of_states_mass_mₑ": 5.1, "effective_density_of_conduction_states_at_300_K_per_cm3": 2.9e+20, "conduction_bottom_at": "zone-boundary point k = (1, 0, 0)", "distance_to_the_next_conduction_band_eV": 2.74, "hole_mass_mₑ": 1.3, "hole_masses_by_direction_mₑ": {"at 9° from [10−1]": 0.47, "at 21° from the normal to the ab plane": 9.8, "along b": 11}, "hole_density_of_states_mass_mₑ": 4.3, "effective_density_of_valence_states_at_300_K_per_cm3": 2.2e+20, "valence_top_at": "zone-boundary point k = (1, 0, 0)", "distance_to_the_next_valence_band_eV": 0.0}, "structure": {"cell": {"a": 19.704, "b": 4.308, "c": 4.395, "beta": 95.1}, "sites": [["K", "4i", 0.1616, 0, 0.2083], ["Cl", "4i", 0.3206, 0, 0.2895], ["Cl", "4i", 0.4518, 0, 0.0891]], "relaxed_in": "r²SCAN+rVV10", "starting_structure": "a calculated one from the Open Quantum Materials Database"}, "ground_state": {"method": "r²SCAN+rVV10", "program": "dft", "energy_above_hull_meV_per_atom": 23, "magnetic_order": "none"}, "notes_on_the_results": {"notes": ["Electrons, whose edge lies at the zone-boundary point k = (1, 0, 0): 0.81 mₑ at 9° from [10−1], 11.3 along b and 51 at 22° from the normal to the ab plane, with a harmonic mean of 2.22. Their density-of-states mass, with all bands and valleys, is 5.10 mₑ. At the edge's own wavevector, the next band lies 2.93 eV higher. Among the states within 0.1 eV of the edge, that vertical distance falls to about 2.74 eV."]}, "run_times": {"this_property": ["r²SCAN+rVV10 single point with band energies (6 atoms, 60 k-points, bands at 94 k-points): 10 s on 4 vCPUs (Intel Xeon).", "r²SCAN+rVV10 single point with band energies, 4 runs (6 atoms, 60 k-points): from 4 s (bands at 289 k-points) to 12 s (bands at 320 k-points) on 16 vCPUs, summing to 31 s.", "BoltzTraP2, band interpolation and Boltzmann transport (6 atoms, 5 bands, 616 irreducible k-points): 9 s on 4 vCPUs (AMD EPYC).", "Together these used 9.5 vCPU-minutes."]}}